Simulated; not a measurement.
{"formula": "Sb4S3", "space_group": "R-3m", "property": "Mössbauer parameters", "of": {"nucleus": "121Sb"}, "method": {"name": "r²SCAN+rVV10", "program": "dft", "known_error": "In our tests its isomer shifts missed 16 measured ones by 0.5 mm/s on average, and its quadrupole couplings missed 83 measured ones of various elements, three of them Sb's, by 10% in the median."}, "notes": ["The parameters are for atoms at rest. Velocities are for the γ ray of 37.13 keV. The coupling is eQVzz, for the ground level's tabulated quadrupole moment Q of −543 mb (Stone, IAEA, INDC(NDS)-0833, 2021). A site's number counts its element's sites in the structure's order.", "The isomer shift is against InSb, from the density at the nucleus by a straight line that is fitted to the measured shifts of 16 sites. In our tests that line put InSb itself at +0.47 mm/s, and not at zero. How well it ranks similar crystals hasn't been tested.", "Spin–orbit coupling is left out, which can move the gradients at and beside Sb. In our tests it moved some heavy elements' by next to nothing, and Bi's in Bi₂Se₃ by over half."], "caution": "The crystal's structure or ground state is in some doubt; see the notes after the results.", "values": {"sites": {"Sb1": {"isomer_shift_mm_per_s": -7.84, "quadrupole_coupling_mm_per_s": 2.01, "Vzz_1e21_V_per_m2": -4.59, "asymmetry": 0, "Vzz_axis": "along c"}, "Sb2": {"isomer_shift_mm_per_s": -2.29, "quadrupole_coupling_mm_per_s": 0.81, "Vzz_1e21_V_per_m2": -1.85, "asymmetry": 0, "Vzz_axis": "along c"}, "Sb3": {"isomer_shift_mm_per_s": -7.97, "quadrupole_coupling_mm_per_s": 1.6, "Vzz_1e21_V_per_m2": -3.65, "asymmetry": 0, "Vzz_axis": "along c"}, "Sb4": {"isomer_shift_mm_per_s": -3.09, "quadrupole_coupling_mm_per_s": 1.75, "Vzz_1e21_V_per_m2": -3.98, "asymmetry": 0, "Vzz_axis": "along c"}}, "mean_isomer_shift_mm_per_s": -5.3}, "structure": {"cell": {"a": 4.022, "c": 79.321}, "sites": [["Sb", "6c", 0, 0, 0.0342], ["Sb", "6c", 0, 0, 0.1834], ["Sb", "6c", 0, 0, 0.2554], ["Sb", "6c", 0, 0, 0.4627], ["S", "6c", 0, 0, 0.0954], ["S", "6c", 0, 0, 0.3161], ["S", "6c", 0, 0, 0.3898]], "relaxed_in": "r²SCAN+rVV10", "starting_structure": "a guess, made by putting other elements into another crystal's structure, and relaxing or resizing it with learned potentials"}, "ground_state": {"method": "r²SCAN+rVV10", "program": "dft", "energy_above_hull_meV_per_atom": 77, "magnetic_order": "none"}, "notes_on_the_results": {"notes": ["By Löwdin's projections, Sb1's valence shell holds 1.93 s and 2.33 p electrons, of which the p orbital along the axis of Vzz holds 0.80 electrons, and the two across it 0.76 each on average; Sb3's valence shell holds 1.94 s and 2.34 p electrons, of which the p orbital along the axis of Vzz holds 0.80 electrons, and the two across it 0.77 each on average; Sb4's valence shell holds 1.81 s and 3.09 p electrons, of which the p orbital along the axis of Vzz holds 1.10 electrons, and the two across it 1.00 each on average. These counts move charge from anions to cations, so they compare only between sites with like neighbours, and to about 0.03 electron. In our tests an imbalance of under 0.2 electron followed the gradient poorly. In a few test crystals an s electron was worth about −19 mm/s of shift, and a p electron +1.", "The remaining notes are on the crystal's structure and ground state.", "Learned potentials relaxed some other structures of this formula and put them higher, and DFT didn't calculate them, so one may still be lower."]}, "run_times": {"this_property": ["r²SCAN+rVV10 single point with electric field gradients, 2 runs (14 atoms): 14 s (512 k-points) and 17 s (361 k-points) on 16 vCPUs.", "r²SCAN+rVV10 single point (14 atoms, 361 k-points): 23 s on 16 vCPUs (AMD EPYC).", "Together these used 14 vCPU-minutes."]}}